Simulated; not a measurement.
{"formula": "EuS", "space_group": "Fm-3m", "property": "a lanthanide's 4f levels, the gap with them, and whether a valence holds", "method": {"name": "r²SCAN+U on the 4f shell, starting from the crystal as relaxed in r²SCAN+rVV10", "program": "our DFT code", "settings": {"U": 5, "valence": 2}, "run_in": "r²SCAN+U, with Eu²⁺ and U = 5 eV", "in_general": "The crystal is recalculated, unmoved, with U on the 4f electrons, their spins usually parallel, without spin–orbit coupling or multiplets. Gaps are mostly too narrow: at U = 5 eV, EuO gets 0.3 eV in its measured cell, against 0.9 measured (Steeneken, arXiv:1203.6771), and less if relaxed without U. Trivalent ions' 4f levels lie 1.5 to 2.5 eV too low against anions' states, which widens Ce³⁺'s gaps. Our DFT code or VASP gives the states and their weights on the 4f shell, and our own scripts steer the shell to its valence and read the levels from those weights.", "caveats": ["The ground state's runs didn't search the filling of the open d or f shell, so a state of lower energy, perhaps with a gap, may have been missed.", "The U of 5 eV was chosen here among published values, partly by the measured gaps of the lanthanides' sesquioxides, which may have included this crystal.", "With a divalent lanthanide this gap also depends on the program, since VASP's gaps at the same U were 0.3 to 0.7 eV narrower in tests."]}, "notes": ["4f levels: our DFT code calculated the crystal again in r²SCAN+U, with U − J = 5 eV on Eu's 4f electrons, which are in the valence, without spin–orbit coupling and without moving an atom. It started Eu as Eu²⁺, 4f⁷, with all 4f spins parallel."], "values": {"band_gap_with_the_4f_electrons_by_r²SCAN+U_in_eV": 0.44, "position_of_the_highest_filled_4f_level_by_r²SCAN+U_in_eV": 1.0, "position_of_the_lowest_empty_4f_level_by_r²SCAN+U_in_eV": 11.2, "whether_the_4f_shell_keeps_its_valence_in_r²SCAN+U": true}, "structure": {"cell": {"a": 5.835}, "sites": [["Eu", "4a", 0, 0, 0], ["S", "4b", 0.5, 0.5, 0.5]], "relaxed_in": "r²SCAN+rVV10", "starting_structure": "a measured one from the Crystallography Open Database"}, "notes_on_the_results": {"notes": ["The shell keeps that count.", "The highest filled 4f level is centred 1.0 eV above the top of the filled states that are less than half 4f, and the lowest empty one 11.2 eV above that top. The top of the valence band mixes 4f with other states, so the level from which these heights are measured can jump by over 1 eV between like crystals, whose heights shouldn't be compared.", "Band gap with the 4f electrons: 0.44 eV, from states that are 61% 4f to states that are 1% 4f. Between the states that are less than half 4f, it is about 2.1 eV.", "The spin moment on Eu is 6.87 μB, and the net spin moment 7.00 μB per formula unit."]}, "run_times": {"this_calculation": ["Our DFT code, r²SCAN+U ground state and band edges (2 atoms, 7×7×7 k-mesh, spin-polarised): 12 s on 16 vCPUs (Intel Xeon)."]}}